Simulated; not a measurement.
{"formula": "Ca2Ni5B4", "space_group": "C2/m", "property": "relaxed structure and formation energy", "method": {"name": "r²SCAN", "program": "dft", "known_error": "On alloys and other crystals with few anions or none in our tests, it missed measured formation enthalpies by 0.05 eV per atom and volumes by 1.5% on average. Its competing phases and elements may have used any of our builds. Put on one zero, their energies agreed within 0.13 meV per atom in nine of ten, but about one magnetic run in fifty ended in another state."}, "notes": ["A learned potential took the relaxation's first steps, and DFT finished it. No distortion of lower symmetry was looked for, except any that an order of spins or orbitals brings, so the crystal may be unstable against one.", "The hull is built from a list of measured and predicted phases of these elements, in the same method. Most of those were relaxed by a learned potential and then loosely by DFT, which in a few left the potential's cell as it was.", "In our tests the cohesive energies of 22 transition metals missed by 0.4 eV per atom on average, and a compound carries its elements' errors in proportion.", "The states at the Fermi level are averaged over about 0.1 eV.", "A label such as Ni1 counts that element's sites, in the structure's order.", "The formation energy is relative to fcc Ca, ferromagnetic fcc Ni and α-rhombohedral B.", "Our list of phases has no other structure of this formula, so none was compared."], "structure": {"cell": {"a": 9.708, "b": 4.966, "c": 6.679, "beta": 125.43}, "sites": [["Ca", "4i", 0.2796, 0, 0.8657], ["Ni", "2a", 0, 0, 0], ["Ni", "8j", 0.0813, 0.2456, 0.3823], ["B", "4i", 0.2215, 0, 0.3293], ["B", "4i", 0.4042, 0, 0.3596]], "relaxed_in": "r²SCAN", "before_relaxation": {"source": "a calculated one, made by putting other elements into a structure from the Materials Project or the Crystallography Open Database and relaxing it with the learned potential PET-OMat", "space_group": "C2/m", "cell": {"a": 9.708, "b": 5.019, "c": 6.723, "beta": 125.8}, "sites": [["Ca", "4i", 0.2795, 0, 0.8655], ["Ni", "2a", 0, 0, 0], ["Ni", "8j", 0.0803, 0.2476, 0.3833], ["B", "4i", 0.2213, 0, 0.3337], ["B", "4i", 0.4022, 0, 0.3568]]}}, "values": {"formation_energy_eV_per_atom": -0.359, "energy_above_hull_meV_per_atom": 37, "cohesive_energy_eV_per_atom": 5.1, "band_gap_eV": 0.0, "states_at_fermi_level_per_eV_per_atom": 0.39, "unenhanced_sommerfeld_coefficient_mJ_per_K2_per_mol_of_atoms": 0.93, "density_g_per_cm3": 5.28, "volume_Å3_per_atom": 11.93, "magnetic_order": "none", "dimensions_of_bonding": 3, "is_polar": false, "nearest_neighbours_Å": {"B–B": 1.66, "Ni–B": 1.99, "Ca–B": 2.78}, "neighbours": {"Ca": "5 B (1 at 2.78, 2 at 2.80 and 2 at 2.92 Å), 11 Ni at 2.90 to 3.32 Å and 3 Ca (2 at 3.30 and 1 at 3.55 Å) [1 more B at 3.29 Å]", "Ni1": "2 B at 1.99 Å (180° apart), 4 Ni at 2.51 Å and 6 Ca (4 at 3.05 and 2 at 3.32 Å)", "Ni2": "4 B (1 at 2.01, 2 at 2.07 and 1 at 2.17 Å), 5 Ni at 2.44 to 2.80 Å and 4 Ca at 2.90 to 3.22 Å", "B1": "1 B at 1.66 Å, 5 Ni (1 at 1.99, 2 at 2.01 and 2 at 2.17 Å) and 2 Ca at 2.80 Å", "B2": "2 B at 1.66 and 1.71 Å (123° apart), 4 Ni at 2.07 Å and 3 Ca (1 at 2.78 and 2 at 2.92 Å)"}, "lowest_mixture_of_other_formulas": [{"formula": "CaNi2B2", "space_group": "C2/c", "share_of_atoms": 0.744, "formation_energy_eV_per_atom": -0.413, "structure_is_from": "our own calculations"}, {"formula": "CaNi12B6", "space_group": "R-3m", "share_of_atoms": 0.157, "formation_energy_eV_per_atom": -0.36, "structure_is_from": "the Materials Project"}, {"formula": "Ca3Ni7B2", "space_group": "R-3m", "share_of_atoms": 0.099, "formation_energy_eV_per_atom": -0.316, "structure_is_from": "the Materials Project"}], "energy_above_that_mixture_meV_per_atom": 37}, "notes_on_the_results": {"notes": ["The relaxed crystal is itself among the listed phases, one from Alexandria.", "No lower state came from starting with parallel or opposed spins."]}, "run_times": {"relaxation_and_ground_state": ["r²SCAN single point, 3 runs (11 atoms): from 12 s to 16 s (both of those: 288 k-points, light settings) on 4 vCPUs (AMD EPYC), summing to 42 s.", "r²SCAN single point, 9 runs: from 7 s to 17 s (both of those: 11 atoms, 288 k-points, spin-polarised, light settings) on 16 vCPUs (AMD EPYC), summing to 1.7 min.", "r²SCAN relaxation (11 atoms, 300 k-points, 6 steps): 12 s on 16 vCPUs (AMD EPYC).", "r²SCAN single point with band energies (11 atoms, 320 k-points, bands at 429 k-points): 14 s on 16 vCPUs (AMD EPYC).", "Together these used 37 vCPU-minutes."]}}